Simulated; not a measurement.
{"formula": "SrCaSi4", "space_group": "P-3m1", "property": "plasma frequency and Fermi velocity", "method": {"name": "r²SCAN", "program": "The DFT code and BoltzTraP2 26.3.1", "known_error": "In our tests on 28 metals, its plasma frequencies missed the measured ones by 13% in the median and were mostly too high, most of all in the magnets Fe and FeSn, at 1.7 and 2.6 times the measured."}, "notes": ["BoltzTraP2 interpolated the bands from 204 irreducible k-points. The sums over the Fermi surface are at 300 K, without spin–orbit coupling. The plasma frequency is Drude's, unscreened. All electrons are taken to have one mean free path λ, which isn't calculated. Correlations that make electrons heavier are left out."], "caution": "The crystal's structure or ground state is in some doubt; see the notes after the results.", "values": {"plasma_frequency_eV": 2.95, "rms_fermi_velocity_1e5_m_per_s": 6.7, "resistivity_times_mean_free_path_1e-16_ohm_m2": 39.5, "lowest_plasma_frequency_eV": 2.33, "highest_plasma_frequency_eV": 3.21, "resistivity_times_mean_free_path_along_best_axis_1e-16_ohm_m2": 33.3, "resistivity_times_mean_free_path_along_worst_axis_1e-16_ohm_m2": 63.1}, "structure": {"cell": {"a": 3.929, "c": 10.074}, "sites": [["Sr", "1a", 0, 0, 0], ["Ca", "1b", 0, 0, 0.5], ["Si", "2d", "1/3", "2/3", 0.2183], ["Si", "2d", "1/3", "2/3", 0.7014]], "relaxed_in": "r²SCAN", "starting_structure": "a calculated one from the Materials Project"}, "ground_state": {"method": "r²SCAN", "program": "dft", "energy_above_hull_meV_per_atom": 16, "magnetic_order": "none"}, "notes_on_the_results": {"notes": ["The plasma frequency is 3.21 eV in the ab plane and 2.33 along c, with a root mean square of 2.95. On their own k-mesh, these sums have 0.17 states per eV and atom at the Fermi level.", "The resistivity times λ is 33.3 × 10⁻¹⁶ Ω m² in the ab plane and 63.1 along c, with a harmonic mean of 39.5.", "The remaining notes are on the crystal's structure and ground state.", "Learned potentials relaxed some other structures of this formula and put them higher, and DFT didn't calculate them, so one may still be lower."]}, "run_times": {"this_property": ["r²SCAN single point with band energies, 2 runs (6 atoms, 400 k-points): 12 s (bands at 204 k-points) and 13 s (bands at 69 k-points) on 4 vCPUs (Intel Xeon).", "r²SCAN single point with band energies (6 atoms, 400 k-points, bands at 320 k-points): 8 s on 16 vCPUs (Intel Xeon).", "BoltzTraP2, band interpolation and Boltzmann transport, 2 runs (6 atoms): 7 s (3 bands, 204 irreducible k-points) and 8 s (4 bands, 69 irreducible k-points) on 4 vCPUs (AMD EPYC).", "Together these used 4.8 vCPU-minutes."]}}